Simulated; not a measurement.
{"formula": "ZnSiAsP", "space_group": "I2_12_12_1", "property": "point defect", "of": {"defect": "C on P's site"}, "method": {"name": "r²SCAN supercell at one k-point, searched from several starting structures in PBEsol, corrected for its size, and set against HSE06's band edges", "program": "VASP 6.6.1, with our DFT code for the band edges and the permittivity, and pydefect 0.10.1 for the correction", "known_error": "Twenty-four acceptors' levels were 0.26 eV from measured ones on average, and mostly too deep; formation energies were 0.5 eV off for Schottky and Frenkel pairs, nearly all in halides, and a like calculation of neutral oxygen vacancies was 0.8 eV off."}, "notes": ["Charges from +1 to −1 were calculated, in a supercell of 48 atoms whose images lie 10.2 Å apart. There, at one mean-value k-point, away from Γ, VASP relaxed ten defect structures with PBEsol, and then, with r²SCAN, the best at each charge that the defect held. A relaxation stops, often at its first step in the second functional, once it is predicted to gain under 4 meV more in the first or 8 meV in the second, and that gain is counted. One that runs out of steps may have up to 50 meV left. The size correction (after Kumagai and Oba) uses a static permittivity of 11.9.", "Only the nearest neighbours are listed, so longer bonds may be left out.", "The remaining notes are on the crystal's structure and ground state.", "The gap in r²SCAN is typically 20 to 30% too narrow, by our tests."], "values": {"host_band_gap_eV": 1.81, "stable_charges": [0, -1], "transition_levels": [{"charges": "0/-1", "above_valence_band_eV": 0.04, "below_conduction_band_eV": 1.78, "kind": "shallow acceptor"}], "formation_energy_with_fermi_level_at_valence_band_top_eV": {"+1": 3.11, "0": 2.55, "-1": 2.58}, "formation_energy_with_fermi_level_in_mid_gap_eV": 1.68, "growth_for_these_energies": {"favours_the_defect": "most", "chemical_potentials_from_elements_at_0_K_eV": {"C": -0.15, "P": -0.48}, "in_equilibrium_with": ["the phases into which the crystal would decompose, in its place", "solid ZnSiAs₂ from the Materials Project", "solid ZnSiP₂ from the Materials Project", "solid Zn₃As₂ from the Materials Project", "solid ZnAs₂ from the Materials Project", "solid SiC from the Materials Project"]}}, "structure": {"cell": {"a": 5.471, "b": 5.509, "c": 10.694}, "sites": [["Zn", "4c", 0, 0.25, 0.1175], ["Si", "4c", 0, 0.25, 0.6213], ["As", "4a", 0.26, 0, 0.25], ["P", "4b", 0.25, 0.5197, 0]], "relaxed_in": "r²SCAN", "starting_structure": "a calculated one from the Materials Project"}, "ground_state": {"method": "r²SCAN", "program": "our DFT code", "energy_above_hull_meV_per_atom": 8, "magnetic_order": "none"}, "notes_on_the_results": {"notes": ["Aligned by the mean electrostatic potential, HSE06's valence-band top lies 0.27 eV below r²SCAN's, and its conduction-band bottom 0.12 eV above r²SCAN's, whose gap is 1.42 eV with the supercell's settings. Unless it is said below, a deep level stays put while those edges move, so its depth changes by that edge's shift.", "The level (0/−1) is shallow: no deeper state of its hole was found by a search that began in PBEsol, and a hydrogen-like model with a calculated band mass of 0.41 free-electron masses binds it by roughly 0.039 eV. No positive state was found to be stable in the gap (though the crossing (+1/−1) lies only 0.26 eV inside the valence band).", "At a charge of −1, it has 2 Si at 1.87 Å and 2 Zn at 2.09 Å, where P had 2 Si at 2.27 Å and 2 Zn at 2.38 Å.", "At a charge of +1 it or the atoms near it can rearrange, but the best such structure that was found misses being stable by 0.56 eV where it comes nearest: it has 2 Si at 1.89 to 1.93 Å, 1 P at 1.96 Å and 1 Zn at 2.12 Å, where P had 2 Si at 2.27 Å and 2 Zn at 2.38 Å (of which 1 Zn is now 3.81 Å away), and lies 1.0 Å off the site, and one P atom has moved 0.9 Å towards the defect's site.", "These energies put the crystal 8 meV per atom above its competing phases of other formulas, which is within the functional's error, so it is taken as level with them, which narrows the chemical potentials' range or fixes them."]}, "run_times": {"this_property": ["Our DFT code, r²SCAN single point (8 atoms, 72 k-points): 11 s on 4 vCPUs (Intel Xeon Platinum 8259CL).", "Our DFT code, HSE06 single point with band energies (8 atoms, 5×5×5 k-mesh, bands at 3 k-points): 69 s on 16 vCPUs (AMD EPYC).", "Our DFT code, r²SCAN single point with band energies (8 atoms, 128 k-points, bands at 4 k-points): 10 s on 4 vCPUs (AMD EPYC).", "Our DFT code, r²SCAN DFPT Γ-point phonons, permittivity and Born charges with their ground state (8 atoms, 128 k-points, 432-point k-mesh for the density and further k-points of its own for the field's response): 43 s on 16 vCPUs (AMD EPYC).", "pydefect, finite-size charge corrections, 9 runs: 2 s each on 4 vCPUs (AMD EPYC), summing to 18 s.", "Its runs, timed or not, include those on the perfect crystal, and any on an element, but not those behind its hull of competing phases."]}}